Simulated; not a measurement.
{"title": "Sc in place of Ga, by its depth in H-covered GaN(000-1)", "sort": "surface segregation", "process": "epitaxy on GaN from the vapour, or its doping, pretreatment or contamination", "equation": "Sc (deep) + Ga (shallow) → Sc (shallow) + Ga (deep)", "surface": "H-covered GaN(000-1): the face that ends in N. Three top atoms in four bear H.", "series": [{"series": "surface segregation, as the dopant changes (its sublattice: cation sites; crystal: GaN; face: (000-1); cover: H; with one top atom in four uncovered)", "what_changes": "the dopant", "here": "Sc"}, {"series": "surface segregation, as the face changes (dopant: Sc; its sublattice: cation sites; crystal: GaN; cover: H)", "what_changes": "the face", "here": "(000-1), with one top atom in four uncovered"}, {"series": "surface segregation, as the crystal changes (dopant: Sc; its sublattice: cation sites; face: (000-1); cover: H; with one top atom in four uncovered)", "what_changes": "the crystal", "here": "GaN"}], "method": {"slab": "The slab has 10 atomic layers, and was built at the bulk's r²SCAN+rVV10 lattice constants. Its lowest two layers are held, as is the underside's ending of H on three dangling bonds in four and NH₃ on the fourth. The top's reconstruction and cover were chosen, and weren't tested against others. The dopant was relaxed from the lattice's sites. No other form, such as an interstitial, was searched for. For this record DFT relaxed all but the 45 held atoms of the slab's 150 (Ga₅₉ScN₆₃H₂₇), in a periodic cell of 11.01 by 11.01 Å at 120° (1.05 nm²) that is 27.5 Å high.", "dft": "Plane-wave PAW DFT in our DFT code, with a cutoff of 510 eV (around which the plane waves fade out), a 2×2 mesh of k-points shifted from Γ by 0.5 and 0.5 of a step, Gaussian smearing of 0.02 eV and a dipole correction. Structures were converged on r²SCAN+rVV10's own forces, to 0.03 eV/Å unless a doubt says otherwise, by our optimiser, in which a learned potential only chooses the next point. Each energy is then a single point with a search for lower electronic states, magnetic ones included. The values in HSE06-D3(BJ), rev-vdW-DF2, RPBE and ωB97M-V are such single points on r²SCAN+rVV10's structures, and not those methods' own minima or saddles. RPBE has no dispersion term, so can put a state that dispersion binds, as it does a large adsorbed molecule, far too high.", "search": "Each slab was relaxed by DFT from the built lattice, with no search for rebuilt forms, so a lower form may exist."}, "known_errors": ["This sort of step missed our check against measurements. Against 6 measured segregation enthalpies on Si(001) and Ge(001), r²SCAN+rVV10 was off by 0.29 eV on average (53% of their mean size), and too low in 4. On the same structures the error was 0.30 eV (53%) in HSE06-D3(BJ), 0.26 eV (47%) in rev-vdW-DF2, 0.28 eV (51%) in RPBE. Of 9 differences over 0.3 eV between those cases, r²SCAN+rVV10 had the right sign in 8, and was off by 0.39 eV (72%) on average. The references are all one laboratory's, from growth that may not have reached equilibrium, and no compound was checked.", "On our structures, mostly of non-metals, VASP's single points repeated 133 of r²SCAN+rVV10's barriers to 0.008 eV on average (1% of their mean size), and 159 reaction energies to 0.012 eV (1%). A finer k-mesh moved such values by under 0.01 eV on average (under 1%), and by 0.17 eV at most.", "Segregation energies can depend more on the k-mesh than that average, where the dopant gives a carrier. A dopant can also give its carrier to the surface's own states, and its energy then needn't have levelled off by the deep reference's layer.", "Energies are electronic ones, extrapolated to no smearing, with no zero-point, thermal or entropy terms and no spin–orbit coupling. They hold for this slab and coverage, and the slab's size wasn't varied for this case."], "values": [{"quantity": "segregation energy to the second atomic layer", "definition": "The neutral slab's energy with the Sc atom there, less that with it in the sixth atomic layer, so it's negative where the shallower site is favoured. There is one Sc atom to 105 Å² of the face, so neither state is the dilute bulk's. Where a layer has several such sites, the lowest counts.", "eV": {"r²SCAN+rVV10": 0.01, "HSE06-D3(BJ)": 0.07, "rev-vdW-DF2": 0.01, "RPBE": 0.0, "ωB97M-V": -0.01}, "agreement": "The slab's 4 methods with dispersion lie on both sides of zero, and span 0.08 eV."}, {"quantity": "segregation energy to the fourth atomic layer", "definition": "As for the value before, at this site.", "eV": {"r²SCAN+rVV10": -0.11, "HSE06-D3(BJ)": -0.1, "rev-vdW-DF2": -0.06, "RPBE": -0.02, "ωB97M-V": -0.12}, "agreement": "The slab's 4 methods with dispersion agree on the sign, and span 0.06 eV, or 55% of r²SCAN+rVV10's value."}], "states": {"about": "All of these are r²SCAN+rVV10's, unless a key names another method. An atom's number is its place in the cell, and a bonded neighbour is any atom within about 1.3 times the sum of the covalent radii, which at a saddle can be a mere contact. A slab's gap and edges are those of the whole thin slab at its k-points, surface states and underside included, so they aren't the material's own. Those points omit Γ, so they can overstate even the slab's gap, and serve only to compare states. The dipole is the whole cell's, and is positive where its positive end is on top.", "each": [{"state": "Sc in the second atomic layer", "formula": "Ga₅₉ScN₆₃H₂₇", "forms_relaxed_by_dft": 2, "bonded_neighbours_Å": {"Sc15": "N1 1.96, N3 2.10, N5 2.10, N27 2.11"}, "bader_charges_e": {"Sc15": 1.91}, "gap_eV": {"r²SCAN+rVV10": 3.08, "HSE06-D3(BJ)": 3.8}, "band_edges_from_the_vacuum_eV": {"r²SCAN+rVV10": {"highest_filled": -4.42, "lowest_empty": -1.35}, "HSE06-D3(BJ)": {"highest_filled": -4.88, "lowest_empty": -1.08}}, "dipole_e_Å": 0.18, "positions_Å": "N1 1.87 -0.07 19.31; N3 -1.09 1.58 19.36; N5 1.93 3.33 19.36; Sc15 0.93 1.57 18.80; N27 0.92 1.59 16.69"}, {"state": "Sc in the fourth atomic layer", "formula": "Ga₅₉ScN₆₃H₂₇", "forms_relaxed_by_dft": 2, "bonded_neighbours_Å": {"Sc37": "N35 2.06, N27 2.06, N25 2.06, N49 2.10"}, "bader_charges_e": {"Sc37": 1.91}, "gap_eV": {"r²SCAN+rVV10": 3.03, "HSE06-D3(BJ)": 3.71}, "band_edges_from_the_vacuum_eV": {"r²SCAN+rVV10": {"highest_filled": -4.31, "lowest_empty": -1.28}, "HSE06-D3(BJ)": {"highest_filled": -4.76, "lowest_empty": -1.05}}, "dipole_e_Å": 0.25, "positions_Å": "N25 3.82 0.00 16.73; N27 0.84 1.72 16.73; N35 0.84 -1.72 16.73; Sc37 1.83 0.00 16.19; N49 1.83 0.00 14.09"}, {"state": "Sc in the sixth atomic layer", "formula": "Ga₅₉ScN₆₃H₂₇", "forms_relaxed_by_dft": 2, "bonded_neighbours_Å": {"Sc63": "N49 2.05, N53 2.06, N51 2.06, N75 2.06"}, "bader_charges_e": {"Sc63": 1.9}, "gap_eV": {"r²SCAN+rVV10": 3.07, "HSE06-D3(BJ)": 3.79}, "band_edges_from_the_vacuum_eV": {"r²SCAN+rVV10": {"highest_filled": -4.43, "lowest_empty": -1.36}, "HSE06-D3(BJ)": {"highest_filled": -4.9, "lowest_empty": -1.11}}, "dipole_e_Å": 0.18, "positions_Å": "N49 1.89 -0.10 14.15; N51 -1.04 1.59 14.14; N53 1.90 3.28 14.14; Sc63 0.92 1.59 13.51; N75 0.92 1.59 11.45"}]}, "run_times": ["r²SCAN+rVV10 relaxation in our DFT code, with the learned potential PET-MAD choosing the steps, 6 runs (150 atoms): 82 to 308 s each on 16 vCPUs (AMD EPYC, Intel Xeon).", "r²SCAN+rVV10 single point in our DFT code, with a search for lower electronic states, 6 runs (150 atoms): 230 to 566 s each on 16 vCPUs (AMD EPYC 9755, Intel Xeon).", "rev-vdW-DF2 single point in our DFT code, with a search for lower electronic states, 3 runs (150 atoms): 125 to 378 s each on 16 vCPUs (AMD EPYC, Intel Xeon).", "RPBE single point in our DFT code, with a search for lower electronic states, 3 runs (150 atoms): 72 to 159 s each on 16 vCPUs (AMD EPYC, Intel Xeon, Intel Xeon 6975P-C).", "HSE06-D3(BJ) single point in our DFT code, with a search for lower electronic states, 3 runs (150 atoms): 855 to 2,018 s each on 16 vCPUs (AMD EPYC, Intel Xeon).", "ωB97M-V single point in our DFT code, with a search for lower electronic states, 3 runs (150 atoms): 2,991 to 5,141 s each on 16 vCPUs (AMD EPYC, AMD EPYC 9755)."]}